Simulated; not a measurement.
{"formula": "ZrTiCo2", "space_group": "P4/mmm", "property": "magnetic ground state among collinear orders", "method": {"name": "r²SCAN", "program": "dft", "known_error": "On metals of V to Ni other than oxides and halides in our tests, it told rightly whether a magnet has a net moment or is an antiferromagnet in 82 of 96, made strong magnets' net moments 14% too large on average, and gave moments to 13 of 22 that have no magnetic order. Its competing phases and elements may have used any of our builds. Put on one zero, their energies agreed within 0.13 meV per atom in nine of ten, but about one magnetic run in fifty ended in another state."}, "notes": ["The moments are spins alone, and a site's is that within a sphere whose radius is about 0.4 of its atom's shortest bond.", "The polarisation is averaged over about 0.1 eV.", "Moments that are too large can reverse the polarisation's sign, as they do in iron.", "r²SCAN puts the magnetic metals Cr, Fe and Co too low in energy beside many of their compounds, so one that has been made can seem unstable, most of all where that element is among its competing phases.", "In our tests r²SCAN made most magnetic metals' net moments too large, a few by over half. A weak moment can be several times too large, and even a large one may not be real."], "caution": "Some of these results are doubtful; see the notes after them.", "values": {"magnetic_order": "ferromagnetic", "kind_of_order_is_decided_in_this_method": true, "net_moment_μB_per_formula_unit": 1.92, "magnetisation_T": 0.38, "site_moments_μB": {"Zr": -0.14, "Ti": -0.34, "Co": 1.45}, "spin_polarisation_at_fermi_level_percent": 59, "list_of_orders": [{"order": "parallel spins", "energy_meV_per_magnetic_atom": 0}, {"order": "spins opposed in all of the Co–Co pairs at 2.86 Å, none at 3.09 Å and none at 3.41 Å", "energy_meV_per_magnetic_atom": 11.6}, {"order": "spins opposed in none of the Co–Co pairs at 2.86 Å, none at 3.09 Å and all at 3.41 Å", "energy_meV_per_magnetic_atom": 22}, {"order": "spins opposed in all of the Co–Co pairs at 2.86 Å, none at 3.09 Å and all at 3.41 Å", "energy_meV_per_magnetic_atom": 73}]}, "structure": {"cell": {"a": 3.083, "c": 6.27}, "sites": [["Zr", "1a", 0, 0, 0], ["Ti", "1b", 0, 0, 0.5], ["Co", "2h", 0.5, 0.5, 0.2723]], "relaxed_in": "r²SCAN", "starting_structure": "a calculated one from the Alexandria database"}, "ground_state": {"method": "r²SCAN", "program": "dft", "energy_above_hull_meV_per_atom": 33}, "notes_on_the_results": {"notes": ["By their coarse meshes of k-points, the list's energies can be several meV off.", "The opposed moments on Ti are too small to count in the order's name, and over 0.5 μB they would make it ferrimagnetic.", "This is the lowest state found from 14 collinear starts. The list's distances and energies, per Co, are from rougher runs with fewer k-points, on the structure relaxed from parallel spins. With the two compared states relaxed and with the full k-points, the best other state lies 4.6 meV per Co higher. The best other state turns over less often than the simplest orders do, as with two layers up and two down, or unevenly, as with one spin in four. Against parallel spins, the lowest of the simplest lies at +72 meV per Co with the full k-points. The list leaves out further states, from +74 up."]}}